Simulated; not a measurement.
{"material": "amorphous SiO₂/largely crystalline HfO₂ with an oxide layer of 75% Zr and 25% Gd", "family": "dipole layers between amorphous silica and largely crystalline hafnia", "design": {"dopant": "Gd", "codopant": "Zr", "share": 75}, "added_cations_1e14_per_cm2": {"Gd": 1.81, "Zr": 5.44}, "method": "Learned potentials made this structure. NEP89 quenched the two films, and PET-MAD relaxed them, and then, with every mass set to 25 u, melted the middle of the stack at 5000 K, held it at 3200 K for 4.5 ps, cooled it to 1400 K in 9 ps and then to 100 K, and relaxed it. r²SCAN in VASP at 420 eV (PAW, Γ point, dipole correction) then relaxed it for up to 12 steps, towards 0.12 eV/Å. Atoms tagged 0 stayed where the potentials put them, and those tagged 2 moved as one body. A threshold shift is the vacuum step of a blank, which is the same stack with a layer of HfO₂, less this stack's. The learned potential is poor for open 4f shells, so it melted Y in place of Gd, and only the DFT relaxation tells the two apart. There Gd is trivalent, with its 4f electrons held in the core, so their levels are left out of the gap. Our DFT code has no PAW file of Eu, Gd or Yb with 4f in the core, so VASP calculated these cells. The undoped ones are our DFT code's.", "check_against_measurements": "This method missed its check: for six elements, differences between mean shifts were 0.32 V off, where 0.25 was allowed and predicting no change gives 0.44. That supports a large change's direction, and not its size. The other quantities are unchecked. Measured with Gd alone, in other stacks: about −0.35 V from a cap of unknown dose, though +0.11 V without the gate's silicon overlayer (Caraveo-Frescas et al., Applied Physics Letters, 2012). No measured shift was compared for Zr.", "limits": "There is no silicon channel, gate metal or fixed charge, and the layer was put at the interface by hand. The potentials have no explicit long-range electrostatics. PET-MAD's energies favour large dipoles more than r²SCAN's do, so it probably exaggerates differences between layers. The slab's free faces can set its gap. The melt's height is fixed by an assumed volume for each oxide, which the added thickness mostly repeats.", "note": "This is one small glass. Its step scatters from glass to glass by 0.6 to 1.2 V, depending on the layer, so only the mean of many is a prediction. A state's shares are of its weight inside VASP's PAW spheres, and another division would give other shares.", "zero_of_the_shifts": "The blank only adds HfO₂ to HfO₂, which should shift nothing, yet its vacuum step lies 0.26 ± 0.05 V from that of the stack with no layer, for an unknown cause. So the zero of these shifts is unsure by about that much, and those from the blank were mostly more negative than the measured ones. This layer's mean shift is negative from the blank and positive from the stack with no layer, so the calculation doesn't show which way it moves a threshold.", "threshold_shift_of_all_cells_V": {"mean": -0.094, "standard_error": 0.072, "cells": 128, "mean_from_the_stack_with_no_layer": 0.171}, "r2SCAN": {"vacuum_step_hafnia_less_silica_eV": -1.786, "slab_gap_eV": 3.788, "highest_filled_state_shares": {"Si": 0.0, "O": 0.92, "Hf": 0.05, "Zr": 0.02, "Gd": 0.0}, "lowest_empty_state_shares": {"Si": 0.0, "O": 0.15, "Hf": 0.83, "Zr": 0.02, "Gd": 0.0}, "threshold_shift_V": 1.165, "largest_force_left_eV_per_angstrom": 0.09, "dopants": {"Gd": {"effective_coordination_number": 4.23, "oxygen_bond_angstrom": 2.227, "share_of_its_oxygens_on_Si": 0.44, "share_of_its_oxygens_on_Hf": 0.44}, "Zr": {"effective_coordination_number": 4.95, "oxygen_bond_angstrom": 2.07, "share_of_its_oxygens_on_Si": 0.38, "share_of_its_oxygens_on_Hf": 0.59}}, "Si_O_Si_bridges": 40, "oxygens_on_one_Si": 16, "O_O_bonds": 0}, "structure_from_the_learned_potentials": {"cell_angstrom": [10.5, 10.5, 30.0], "elements": "Si O O Si Si O O O O Si O O O Si O Si O Si O O O O Si O Si Si Si Si O O Si O O O Si Si Si Si O O O O Si O O O Si O O O O O O O O Si O O O O O O O O O Si O Si O Si O Si O O O Hf O O Hf O Hf Hf Hf O O Hf Hf O Hf O O O Hf O Hf O O O O O Hf Hf O O Hf O Hf O O O O O O Hf Hf O O Hf O O O O O Hf O Hf O O O Hf O Hf O O O Hf Hf O O Hf O O O O O Zr Zr Zr O O O O Zr Gd O O O O Zr Zr Gd O O O O O O", "tags": "01111010111010101101110001110011001101001000010100111111110111100010000121221121212121122221121111212221221111211112212212112222221221121211212111111111111111111111111", "positions_angstrom": [[6.169, 8.598, 8.825], [8.88, 10.226, 12.675], [9.734, 3.096, 10.131], [9.824, 9.999, 11.339], [7.007, 10.488, 17.525], [3.147, 6.063, 7.066], [4.881, 8.301, 12.815], [7.966, 6.501, 6.322], [5.353, 8.37, 10.182], [7.718, 5.949, 12.089], [7.992, 4.558, 11.312], [3.481, 0.656, 8.486], [4.475, 5.451, 16.735], [1.668, 5.991, 7.756], [5.696, 3.443, 15.278], [1.436, 3.488, 6.457], [2.351, 6.446, 20.071], [4.024, 8.82, 14.109], [7.749, 8.847, 9.016], [2.972, 7.759, 11.199], [4.997, 1.178, 10.524], [0.779, 6.597, 11.92], [9.06, 3.06, 6.802], [9.16, 4.525, 7.447], [2.323, 1.757, 8.673], [9.157, 3.492, 11.585], [4.057, 4.947, 11.964], [2.0, 6.519, 10.854], [2.502, 4.258, 5.444], [5.231, 5.897, 5.666], [8.639, 7.748, 9.801], [0.091, 1.398, 13.837], [0.892, 1.212, 9.195], [1.892, 6.64, 9.236], [4.576, 7.654, 11.362], [9.04, 1.153, 13.493], [6.396, 6.218, 6.81], [10.447, 5.702, 12.982], [6.425, 4.864, 7.747], [9.197, 1.808, 7.836], [6.567, 5.697, 13.166], [5.918, 7.503, 7.665], [6.14, 3.351, 7.17], [2.119, 2.193, 7.121], [5.834, 2.175, 8.24], [2.916, 2.672, 9.896], [3.899, 4.96, 6.093], [4.971, 6.085, 11.245], [10.445, 3.09, 5.862], [4.702, 3.563, 6.421], [10.356, 4.177, 12.443], [2.388, 8.881, 13.876], [8.984, 6.37, 13.021], [7.997, 1.283, 14.732], [3.869, 5.24, 13.538], [3.864, 2.185, 11.142], [4.678, 3.469, 11.731], [9.226, 0.541, 10.226], [7.493, 2.953, 6.287], [2.639, 5.065, 11.193], [7.647, 7.03, 10.88], [9.764, 8.533, 10.64], [1.661, 0.2, 15.603], [9.209, 6.753, 8.654], [0.376, 6.528, 6.835], [5.028, 0.92, 8.904], [0.839, 10.223, 11.848], [9.854, 1.72, 9.318], [5.696, 10.062, 8.404], [9.309, 6.097, 7.205], [1.32, 4.409, 7.817], [10.388, 4.934, 15.941], [7.429, 10.2, 22.739], [9.327, 3.705, 15.838], [2.176, 2.464, 24.504], [5.68, 3.836, 23.029], [6.089, 3.616, 20.791], [8.736, 6.297, 20.265], [3.931, 6.419, 24.132], [6.01, 6.138, 20.576], [2.179, 3.834, 23.031], [7.353, 4.84, 19.576], [9.179, 9.086, 23.031], [6.932, 6.775, 18.386], [5.682, 5.274, 24.555], [7.452, 7.914, 20.161], [0.223, 6.394, 20.636], [7.428, 7.674, 22.547], [0.431, 6.421, 24.132], [0.426, 7.673, 22.547], [9.179, 7.716, 24.505], [6.606, 10.388, 19.121], [4.272, 7.044, 20.648], [5.681, 0.024, 24.554], [4.899, 3.371, 17.33], [3.004, 9.006, 20.637], [3.366, 2.29, 16.71], [8.899, 9.088, 20.925], [2.176, 7.714, 24.507], [0.862, 9.65, 17.879], [2.178, 9.085, 23.033], [7.431, 6.421, 24.131], [3.924, 7.673, 22.548], [0.416, 8.135, 19.789], [0.429, 1.172, 24.129], [0.429, 10.199, 22.741], [2.202, 8.43, 18.839], [5.611, 8.727, 20.885], [8.584, 8.619, 18.479], [6.584, 9.107, 16.797], [0.425, 2.422, 22.545], [5.438, 1.037, 21.12], [5.275, 2.124, 18.897], [0.193, 2.79, 20.295], [7.205, 1.77, 20.48], [9.179, 0.024, 24.555], [3.923, 2.422, 22.546], [5.307, 7.333, 17.04], [0.431, 4.95, 22.742], [2.18, 0.023, 24.555], [2.984, 1.159, 19.866], [5.677, 2.466, 24.5], [8.554, 0.579, 17.592], [4.0, 2.727, 20.413], [2.182, 5.273, 24.556], [3.93, 1.172, 24.13], [9.176, 2.466, 24.501], [3.93, 4.949, 22.741], [5.677, 7.715, 24.503], [9.18, 3.836, 23.029], [9.254, 1.126, 20.501], [7.43, 1.172, 24.128], [3.929, 10.198, 22.741], [0.493, 4.797, 19.358], [8.158, 2.863, 18.967], [5.679, 9.086, 23.03], [4.514, 10.303, 19.822], [7.425, 2.425, 22.544], [4.296, 7.694, 18.755], [8.351, 7.549, 16.713], [9.18, 5.274, 24.555], [2.084, 3.48, 20.97], [7.43, 4.951, 22.739], [6.822, 4.198, 17.619], [1.225, 4.376, 16.664], [1.792, 0.422, 13.441], [5.448, 5.372, 14.739], [8.071, 2.64, 16.934], [4.449, 10.346, 14.404], [3.114, 1.533, 12.415], [4.295, 7.79, 15.341], [0.572, 1.708, 18.635], [2.113, 0.939, 17.414], [1.078, 8.527, 15.748], [6.324, 1.304, 16.732], [0.432, 5.672, 14.545], [9.671, 6.075, 16.846], [8.51, 2.285, 12.426], [9.767, 10.072, 19.209], [2.145, 5.229, 18.164], [5.846, 1.405, 14.51], [3.453, 9.968, 18.014], [3.736, 4.192, 18.902], [1.97, 7.089, 17.338], [9.106, 3.861, 20.976], [6.772, 6.653, 15.756], [9.523, 8.582, 15.589]]}, "structure_after_r2SCAN": {"cell_angstrom": [10.5, 10.5, 30.0], "elements": "Si O O Si Si O O O O Si O O O Si O Si O Si O O O O Si O Si Si Si Si O O Si O O O Si Si Si Si O O O O Si O O O Si O O O O O O O O Si O O O O O O O O O Si O Si O Si O Si O O O Hf O O Hf O Hf Hf Hf O O Hf Hf O Hf O O O Hf O Hf O O O O O Hf Hf O O Hf O Hf O O O O O O Hf Hf O O Hf O O O O O Hf O Hf O O O Hf O Hf O O O Hf Hf O O Hf O O O O O Zr Zr Zr O O O O Zr Gd O O O O Zr Zr Gd O O O O O O", "tags": "01111010111010101101110001110011001101001000010100111111110111100010000121221121212121122221121111212221221111211112212212112222221221121211212111111111111111111111111", "positions_angstrom": [[6.169, 8.598, 8.825], [9.0, 10.289, 12.718], [9.784, 3.111, 10.111], [9.895, 10.025, 11.347], [7.281, 10.56, 17.466], [3.147, 6.063, 7.066], [5.019, 8.263, 12.808], [7.966, 6.501, 6.322], [5.398, 8.39, 10.195], [7.826, 5.987, 12.094], [8.096, 4.601, 11.312], [3.481, 0.656, 8.486], [4.694, 5.537, 16.742], [1.668, 5.991, 7.756], [5.872, 3.538, 15.219], [1.436, 3.488, 6.457], [2.699, 6.53, 20.014], [4.211, 8.872, 14.085], [7.749, 8.847, 9.016], [3.048, 7.771, 11.196], [5.018, 1.185, 10.518], [0.823, 6.666, 11.874], [9.06, 3.06, 6.802], [9.16, 4.525, 7.447], [2.323, 1.757, 8.673], [9.262, 3.537, 11.573], [4.122, 4.968, 11.955], [2.058, 6.548, 10.841], [2.502, 4.258, 5.444], [5.231, 5.897, 5.666], [8.676, 7.78, 9.792], [0.273, 1.476, 13.81], [0.892, 1.212, 9.195], [1.892, 6.64, 9.236], [4.647, 7.648, 11.362], [9.223, 1.225, 13.504], [6.396, 6.218, 6.81], [10.56, 5.75, 12.961], [6.425, 4.864, 7.747], [9.197, 1.808, 7.836], [6.647, 5.739, 13.132], [5.918, 7.503, 7.665], [6.14, 3.351, 7.17], [2.119, 2.193, 7.121], [5.834, 2.175, 8.24], [2.948, 2.698, 9.865], [3.899, 4.96, 6.093], [5.034, 6.084, 11.206], [10.445, 3.09, 5.862], [4.702, 3.563, 6.421], [10.471, 4.227, 12.412], [2.582, 8.919, 13.838], [9.081, 6.377, 13.056], [8.25, 1.414, 14.788], [3.971, 5.273, 13.532], [3.912, 2.232, 11.108], [4.747, 3.502, 11.683], [9.238, 0.562, 10.258], [7.493, 2.953, 6.287], [2.688, 5.095, 11.212], [7.722, 7.076, 10.909], [9.807, 8.576, 10.617], [1.903, 0.258, 15.556], [9.209, 6.753, 8.654], [0.376, 6.528, 6.835], [5.028, 0.92, 8.904], [0.922, 10.241, 11.832], [9.854, 1.72, 9.318], [5.696, 10.062, 8.404], [9.309, 6.097, 7.205], [1.32, 4.409, 7.817], [10.695, 5.019, 15.909], [7.802, 10.318, 22.639], [9.662, 3.77, 15.824], [2.548, 2.582, 24.405], [6.052, 3.954, 22.93], [6.447, 3.71, 20.703], [9.07, 6.369, 20.17], [4.304, 6.537, 24.032], [6.356, 6.232, 20.526], [2.552, 3.952, 22.932], [7.665, 4.936, 19.471], [9.551, 9.204, 22.932], [7.217, 6.811, 18.325], [6.054, 5.392, 24.456], [7.788, 7.973, 20.098], [0.561, 6.426, 20.541], [7.8, 7.792, 22.448], [0.804, 6.539, 24.032], [0.799, 7.791, 22.448], [9.552, 7.833, 24.406], [6.919, 10.471, 19.066], [4.613, 7.118, 20.592], [6.053, 0.142, 24.455], [5.207, 3.416, 17.294], [3.31, 9.097, 20.606], [3.699, 2.339, 16.633], [9.228, 9.175, 20.838], [2.549, 7.832, 24.408], [1.19, 9.74, 17.86], [2.551, 9.203, 22.934], [7.803, 6.538, 24.032], [4.296, 7.791, 22.449], [0.725, 8.164, 19.705], [0.802, 1.289, 24.03], [0.802, 10.316, 22.642], [2.521, 8.521, 18.823], [5.951, 8.814, 20.814], [8.875, 8.656, 18.409], [6.845, 9.16, 16.77], [0.798, 2.54, 22.446], [5.805, 1.133, 21.057], [5.589, 2.173, 18.841], [0.57, 2.893, 20.204], [7.559, 1.861, 20.409], [9.552, 0.142, 24.456], [4.295, 2.54, 22.446], [5.564, 7.424, 17.008], [0.803, 5.068, 22.643], [2.552, 0.141, 24.456], [3.32, 1.242, 19.867], [6.049, 2.583, 24.401], [8.838, 0.632, 17.526], [4.349, 2.808, 20.346], [2.554, 5.39, 24.457], [4.302, 1.289, 24.03], [9.549, 2.583, 24.402], [4.302, 5.067, 22.642], [6.049, 7.833, 24.404], [9.552, 3.954, 22.93], [9.601, 1.223, 20.396], [7.802, 1.29, 24.029], [4.301, 10.316, 22.642], [0.862, 4.871, 19.264], [8.474, 2.969, 18.904], [6.051, 9.204, 22.931], [4.844, 10.394, 19.79], [7.797, 2.543, 22.445], [4.616, 7.798, 18.732], [8.581, 7.596, 16.645], [9.553, 5.392, 24.456], [2.452, 3.601, 20.898], [7.803, 5.069, 22.64], [7.106, 4.236, 17.523], [1.578, 4.51, 16.574], [1.93, 0.446, 13.407], [5.561, 5.459, 14.719], [8.393, 2.679, 16.865], [4.668, 10.397, 14.312], [3.174, 1.613, 12.396], [4.5, 7.88, 15.346], [0.934, 1.858, 18.532], [2.42, 1.015, 17.343], [1.308, 8.536, 15.73], [6.588, 1.367, 16.677], [0.643, 5.755, 14.486], [9.963, 6.171, 16.795], [8.632, 2.339, 12.447], [10.06, 10.118, 19.131], [2.537, 5.323, 18.074], [6.061, 1.497, 14.445], [3.772, 10.058, 18.002], [4.09, 4.248, 18.857], [2.316, 7.194, 17.317], [9.514, 3.969, 20.896], [6.979, 6.715, 15.715], [9.728, 8.677, 15.561]]}, "run_times": ["melt and quench of 2 cells with the learned potential PET-MAD, 64 runs (167 atoms): 2,199 to 8,080 s each on 4 vCPUs (AMD EPYC, Intel Xeon).", "r²SCAN relaxation in VASP, 128 runs (167 atoms): 835 to 5,429 s each on 16 vCPUs (AMD EPYC, Intel Xeon).", "HSE06 single point in VASP, 4 runs (167 atoms): 1,705 to 3,071 s each on 16 vCPUs (AMD EPYC, Intel Xeon)."]}